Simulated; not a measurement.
{"material": "amorphous SiO₂/largely crystalline HfO₂ with an oxide layer of 50% Sc and 50% W", "family": "dipole layers between amorphous silica and largely crystalline hafnia", "design": {"dopant": "W", "codopant": "Sc", "share": 50}, "added_cations_1e14_per_cm2": {"Sc": 3.63, "W": 3.63}, "method": "Learned potentials made this structure. NEP89 quenched the two films, and PET-MAD relaxed them, and then, with every mass set to 25 u, melted the middle of the stack at 5000 K, held it at 3200 K for 4.5 ps, cooled it to 1400 K in 9 ps and then to 100 K, and relaxed it. r²SCAN at 500 eV (PAW, Γ point, dipole correction) then relaxed it for up to 12 steps, towards 0.12 eV/Å. Atoms tagged 0 stayed where the potentials put them, and those tagged 2 moved as one body. The undoped stacks' and crystalline oxides' values were calculated beforehand in the DFT code, with the same PAW files. A threshold shift is the vacuum step of a blank, which is the same stack with a layer of HfO₂, less this stack's.", "check_against_measurements": "This method missed its check: for six elements, differences between mean shifts were 0.32 V off, where 0.25 was allowed and predicting no change gives 0.44. That supports a large change's direction, and not its size. The other quantities are unchecked. Measured with Sc alone, in other stacks: −0.05 V for a whole film of its oxide, with fixed charge taken out (Adachi et al., ECS Transactions 11(4), 157, 2007). No measured shift was compared for W.", "limits": "There is no silicon channel, gate metal or fixed charge, and the layer was put at the interface by hand. The potentials have no explicit long-range electrostatics. PET-MAD's energies favour large dipoles more than r²SCAN's do, so it probably exaggerates differences between layers. The slab's free faces can set its gap. The melt's height is fixed by an assumed volume for each oxide, which the added thickness mostly repeats.", "note": "This is one small glass. Its step scatters from glass to glass by 0.6 to 1.2 V, depending on the layer, so only the mean of many is a prediction. A state's shares are as the DFT code divides it among the atoms, and another division would give other shares.", "zero_of_the_shifts": "The blank only adds HfO₂ to HfO₂, which should shift nothing, yet its vacuum step lies 0.26 ± 0.05 V from that of the stack with no layer, for an unknown cause. So the zero of these shifts is unsure by about that much, and those from the blank were mostly more negative than the measured ones. This layer's mean shift is negative from the blank and positive from the stack with no layer, so the calculation doesn't show which way it moves a threshold.", "threshold_shift_of_all_cells_V": {"mean": -0.121, "standard_error": 0.074, "cells": 128, "mean_from_the_stack_with_no_layer": 0.144}, "r2SCAN": {"vacuum_step_hafnia_less_silica_eV": -3.477, "slab_gap_eV": 2.29, "highest_filled_state_shares": {"O": 0.96, "Si": 0.03, "Hf": 0.0, "W": 0.0, "Sc": 0.01}, "lowest_empty_state_shares": {"O": 0.4, "Si": 0.01, "Hf": 0.05, "W": 0.51, "Sc": 0.03}, "threshold_shift_V": 2.511, "largest_force_left_eV_per_angstrom": 0.086, "dopants": {"Sc": {"effective_coordination_number": 4.63, "oxygen_bond_angstrom": 2.037, "share_of_its_oxygens_on_Si": 0.35, "share_of_its_oxygens_on_Hf": 0.41}, "W": {"effective_coordination_number": 4.2, "oxygen_bond_angstrom": 1.817, "share_of_its_oxygens_on_Si": 0.11, "share_of_its_oxygens_on_Hf": 0.53}}, "Si_O_Si_bridges": 41, "oxygens_on_one_Si": 14, "O_O_bonds": 0}, "HSE06_on_that_structure": {"vacuum_step_hafnia_less_silica_eV": -3.693, "slab_gap_eV": 3.367}, "structure_from_the_learned_potentials": {"cell_angstrom": [10.5, 10.5, 30.0], "elements": "O Si Si Si O O O Si O O O O O O O Si O O Si Si O O Si O O Si O O Si O Si O Si O Si O O O Si O O O O O Si Si O O O Si O O O O Si O O Si O O O O O Si O Si O Si Si Si O O O O Hf O O O Hf Hf O Hf O Hf Hf O O Hf O O O O Hf O O O O Hf Hf O O O Hf O O Hf O O O O Hf O Hf Hf O O Hf Hf Hf O O O O O O O O O Hf O O Hf Hf Hf Hf O O O O Hf O O O O W O O Sc O O O O O O O O Sc Sc Sc W O O O O W O O O W O", "tags": "00010101100101010011101101110001011110000001000010010101011110101100010112121211111222221212111212222222112122211212121121221211112122121122211111111111111111111111111111", "positions_angstrom": [[7.743, 0.365, 5.691], [9.655, 6.299, 8.31], [7.18, 1.645, 6.566], [10.015, 7.182, 11.102], [1.966, 5.513, 5.893], [2.678, 3.915, 9.83], [10.245, 7.582, 7.525], [1.654, 9.109, 10.326], [2.884, 9.517, 11.265], [6.762, 8.245, 5.497], [7.498, 1.3, 8.144], [0.439, 10.129, 10.613], [8.402, 5.485, 7.66], [6.602, 7.525, 10.974], [0.429, 5.288, 8.232], [3.736, 9.343, 12.594], [3.124, 0.401, 6.918], [3.268, 7.054, 7.656], [9.917, 2.527, 17.622], [2.586, 3.139, 11.256], [6.709, 3.408, 11.336], [9.973, 4.476, 5.94], [5.446, 3.86, 12.184], [5.201, 5.458, 12.059], [5.882, 6.712, 7.484], [0.532, 3.219, 13.432], [9.088, 8.468, 11.444], [7.255, 10.002, 10.252], [1.796, 0.036, 7.788], [5.55, 1.588, 6.367], [4.544, 6.226, 8.242], [1.027, 7.65, 10.66], [3.195, 3.532, 8.334], [9.249, 6.593, 9.799], [6.367, 0.005, 13.411], [0.584, 9.617, 15.8], [0.717, 1.608, 13.661], [1.057, 1.199, 8.682], [6.973, 10.341, 8.693], [4.412, 6.795, 5.358], [4.245, 4.676, 7.86], [9.366, 8.758, 5.506], [4.045, 2.17, 8.443], [4.084, 3.053, 11.863], [7.913, 9.271, 6.086], [8.308, 4.665, 6.262], [7.144, 5.593, 5.459], [2.264, 9.379, 8.833], [1.947, 1.684, 11.015], [2.872, 6.86, 6.078], [5.365, 10.351, 8.335], [4.536, 6.576, 9.826], [7.734, 9.245, 7.735], [4.378, 7.854, 12.365], [6.051, 6.814, 5.872], [9.736, 1.954, 10.588], [7.751, 3.126, 6.236], [7.531, 8.787, 11.357], [8.843, 3.661, 17.525], [5.639, 5.265, 18.838], [8.373, 6.088, 19.128], [1.903, 3.441, 7.322], [9.452, 3.492, 13.016], [0.908, 4.65, 6.799], [9.948, 6.116, 12.261], [5.153, 6.87, 11.306], [0.64, 10.018, 6.817], [0.274, 8.526, 6.325], [4.538, 0.976, 7.485], [0.586, 1.199, 10.243], [1.712, 7.989, 5.688], [1.675, 7.374, 16.974], [6.065, 9.588, 18.939], [2.19, 5.794, 22.821], [10.104, 2.261, 20.545], [10.163, 2.298, 22.615], [7.536, 0.186, 17.229], [2.191, 9.294, 22.824], [4.877, 2.343, 20.442], [4.816, 5.654, 20.513], [3.543, 2.34, 18.581], [9.884, 5.618, 20.406], [2.809, 9.685, 13.908], [3.657, 9.293, 24.222], [6.321, 0.55, 23.12], [7.436, 2.301, 22.822], [4.908, 5.799, 22.637], [6.321, 7.548, 23.12], [6.471, 2.263, 19.076], [4.952, 0.547, 24.594], [4.316, 10.182, 17.254], [7.767, 4.05, 24.638], [2.732, 0.213, 18.645], [3.567, 3.878, 20.643], [0.833, 4.019, 20.947], [7.434, 9.3, 22.825], [8.823, 9.331, 19.09], [3.656, 2.292, 24.222], [8.913, 2.298, 24.202], [10.206, 7.548, 24.569], [7.765, 0.551, 24.637], [10.162, 5.797, 22.614], [3.656, 5.793, 24.219], [4.908, 9.298, 22.638], [9.264, 1.405, 18.72], [1.796, 0.567, 14.865], [2.508, 7.542, 24.638], [8.834, 0.609, 20.989], [2.509, 4.043, 24.637], [4.952, 7.544, 24.595], [1.077, 0.543, 23.102], [7.53, 5.67, 14.352], [9.711, 10.196, 17.299], [1.077, 4.043, 23.1], [3.71, 0.618, 20.374], [2.508, 0.543, 24.642], [7.478, 0.475, 19.454], [8.913, 5.797, 24.202], [2.158, 4.226, 19.214], [0.842, 9.735, 18.629], [10.207, 4.045, 24.57], [0.938, 0.64, 20.891], [10.204, 0.548, 24.57], [4.952, 4.047, 24.596], [5.675, 7.508, 20.955], [4.909, 2.3, 22.639], [6.116, 0.527, 21.027], [0.453, 7.618, 20.724], [4.865, 9.319, 20.523], [3.254, 8.836, 19.389], [2.191, 2.292, 22.824], [7.296, 4.19, 18.838], [1.076, 7.544, 23.1], [8.912, 9.298, 24.202], [10.2, 9.565, 20.504], [7.436, 5.798, 22.823], [0.66, 5.648, 18.932], [6.127, 4.033, 21.007], [7.767, 7.548, 24.636], [6.321, 4.049, 23.12], [10.162, 9.298, 22.615], [6.344, 7.992, 16.806], [0.683, 2.802, 18.668], [0.685, 7.3, 14.219], [3.429, 2.8, 16.611], [3.072, 6.081, 19.56], [2.313, 1.108, 16.858], [8.058, 6.764, 17.222], [3.053, 2.302, 14.922], [5.722, 3.663, 13.828], [6.043, 10.177, 15.058], [7.262, 1.276, 13.199], [8.813, 3.833, 20.328], [4.902, 6.042, 15.155], [0.581, 4.197, 14.707], [10.207, 1.496, 16.428], [8.276, 2.375, 11.863], [9.616, 5.381, 13.992], [1.784, 7.444, 18.991], [6.005, 9.708, 16.823], [9.088, 8.457, 16.51], [1.58, 3.815, 12.326], [7.006, 5.077, 16.844], [2.526, 4.249, 17.091], [0.309, 7.644, 15.852], [7.145, 9.2, 12.874], [9.693, 6.181, 16.116], [5.12, 3.29, 16.387], [6.142, 4.886, 15.16], [4.909, 10.471, 12.707]]}, "structure_after_r2SCAN": {"cell_angstrom": [10.5, 10.5, 30.0], "elements": "O Si Si Si O O O Si O O O O O O O Si O O Si Si O O Si O O Si O O Si O Si O Si O Si O O O Si O O O O O Si Si O O O Si O O O O Si O O Si O O O O O Si O Si O Si Si Si O O O O Hf O O O Hf Hf O Hf O Hf Hf O O Hf O O O O Hf O O O O Hf Hf O O O Hf O O Hf O O O O Hf O Hf Hf O O Hf Hf Hf O O O O O O O O O Hf O O Hf Hf Hf Hf O O O O Hf O O O O W O O Sc O O O O O O O O Sc Sc Sc W O O O O W O O O W O", "tags": "00010101100101010011101101110001011110000001000010010101011110101100010112121211111222221212111212222222112122211212121121221211112122121122211111111111111111111111111111", "positions_angstrom": [[7.743, 0.365, 5.691], [9.655, 6.299, 8.31], [7.18, 1.645, 6.566], [10.125, 7.242, 11.087], [1.966, 5.513, 5.893], [2.727, 3.98, 9.824], [10.245, 7.582, 7.525], [1.766, 9.15, 10.36], [3.042, 9.561, 11.248], [6.762, 8.245, 5.497], [7.498, 1.3, 8.144], [0.598, 10.197, 10.731], [8.402, 5.485, 7.66], [6.736, 7.528, 10.926], [0.429, 5.288, 8.232], [3.95, 9.439, 12.542], [3.124, 0.401, 6.918], [3.268, 7.054, 7.656], [10.42, 2.641, 17.558], [2.719, 3.202, 11.237], [6.839, 3.486, 11.319], [9.973, 4.476, 5.94], [5.578, 3.942, 12.162], [5.331, 5.534, 12.076], [5.882, 6.712, 7.484], [0.712, 3.269, 13.42], [9.199, 8.553, 11.302], [7.269, 10.041, 10.257], [1.796, 0.036, 7.788], [5.55, 1.588, 6.367], [4.544, 6.226, 8.242], [1.14, 7.692, 10.676], [3.195, 3.532, 8.334], [9.359, 6.532, 9.848], [6.596, 0.05, 13.337], [0.993, 9.71, 15.769], [0.961, 1.67, 13.629], [1.057, 1.199, 8.682], [6.973, 10.341, 8.693], [4.412, 6.795, 5.358], [4.245, 4.676, 7.86], [9.366, 8.758, 5.506], [4.045, 2.17, 8.443], [4.22, 3.131, 11.844], [7.913, 9.271, 6.086], [8.308, 4.665, 6.262], [7.144, 5.593, 5.459], [2.264, 9.379, 8.833], [2.105, 1.741, 10.987], [2.872, 6.86, 6.078], [5.365, 10.351, 8.335], [4.592, 6.605, 9.829], [7.734, 9.245, 7.735], [4.572, 7.944, 12.351], [6.051, 6.814, 5.872], [9.893, 2.029, 10.617], [7.751, 3.126, 6.236], [7.634, 8.81, 11.297], [9.368, 3.795, 17.479], [6.22, 5.511, 18.816], [8.894, 6.216, 19.001], [1.903, 3.441, 7.322], [9.627, 3.545, 13.009], [0.908, 4.65, 6.799], [10.082, 6.336, 12.384], [5.272, 6.92, 11.271], [0.64, 10.018, 6.817], [0.274, 8.526, 6.325], [4.538, 0.976, 7.485], [0.722, 1.241, 10.267], [1.712, 7.989, 5.688], [2.088, 7.461, 16.924], [6.57, 9.691, 18.908], [2.639, 5.931, 22.77], [10.569, 2.4, 20.479], [10.612, 2.436, 22.564], [7.976, 0.312, 17.156], [2.64, 9.432, 22.773], [5.341, 2.474, 20.379], [5.308, 5.798, 20.451], [3.967, 2.464, 18.575], [10.353, 5.761, 20.319], [3.097, 9.846, 13.892], [4.105, 9.43, 24.17], [6.77, 0.687, 23.069], [7.885, 2.438, 22.771], [5.357, 5.936, 22.586], [6.77, 7.685, 23.069], [6.939, 2.402, 19.022], [5.4, 0.684, 24.543], [4.786, 10.35, 17.309], [8.216, 4.187, 24.587], [3.181, 0.349, 18.649], [4.061, 4.026, 20.609], [1.309, 4.146, 20.904], [7.882, 9.437, 22.774], [9.284, 9.473, 19.063], [4.105, 2.43, 24.171], [9.362, 2.435, 24.151], [10.654, 7.686, 24.518], [8.214, 0.688, 24.586], [10.61, 5.934, 22.564], [4.104, 5.93, 24.168], [5.357, 9.436, 22.587], [9.733, 1.534, 18.655], [2.097, 0.722, 14.841], [2.957, 7.68, 24.587], [9.312, 0.755, 20.937], [2.957, 4.18, 24.586], [5.4, 7.682, 24.544], [1.525, 0.68, 23.052], [7.712, 5.778, 14.311], [10.148, 10.282, 17.26], [1.525, 4.18, 23.049], [4.205, 0.738, 20.356], [2.957, 0.68, 24.592], [7.944, 0.611, 19.406], [9.362, 5.934, 24.151], [2.646, 4.349, 19.186], [1.3, 9.845, 18.594], [10.656, 4.182, 24.519], [1.419, 0.778, 20.839], [10.653, 0.685, 24.519], [5.4, 4.184, 24.545], [6.168, 7.646, 20.94], [5.358, 2.437, 22.588], [6.6, 0.663, 20.983], [0.922, 7.744, 20.684], [5.35, 9.446, 20.459], [3.714, 8.965, 19.384], [2.64, 2.429, 22.773], [7.799, 4.311, 18.75], [1.524, 7.681, 23.049], [9.361, 9.435, 24.151], [10.676, 9.699, 20.442], [7.884, 5.936, 22.772], [1.15, 5.766, 18.887], [6.588, 4.16, 20.964], [8.215, 7.685, 24.586], [6.77, 4.186, 23.07], [10.61, 9.435, 22.564], [6.774, 8.125, 16.734], [1.167, 2.907, 18.633], [1.306, 7.484, 14.157], [3.82, 2.883, 16.567], [3.569, 6.201, 19.49], [2.776, 1.2, 16.832], [8.451, 6.843, 17.077], [3.341, 2.49, 14.891], [5.917, 3.733, 13.8], [6.336, 10.284, 15.012], [7.52, 1.305, 13.164], [9.29, 3.971, 20.27], [5.136, 6.041, 15.284], [0.764, 4.212, 14.716], [10.714, 1.586, 16.382], [8.426, 2.47, 11.815], [9.766, 5.381, 13.986], [2.264, 7.562, 18.919], [6.439, 9.844, 16.77], [9.537, 8.544, 16.511], [1.731, 3.887, 12.316], [7.434, 5.088, 16.767], [2.975, 4.362, 17.076], [0.772, 7.754, 15.742], [7.313, 9.2, 12.844], [10.073, 6.326, 15.919], [5.542, 3.295, 16.363], [6.395, 4.914, 15.149], [5.142, 10.56, 12.632]]}, "run_times": ["melt and quench of 2 cells with the learned potential PET-MAD, 64 runs (170 atoms): 4,254 to 5,451 s each on 4 vCPUs (AMD EPYC).", "r²SCAN relaxation, 128 runs (170 atoms): 150 to 1,060 s each on 16 vCPUs (AMD EPYC, Intel Xeon).", "HSE06 single point, 4 runs (170 atoms): 448 to 1,343 s each on 16 vCPUs (AMD EPYC, Intel Xeon)."]}